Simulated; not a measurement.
{"material": "amorphous SiO₂/largely crystalline HfO₂ with an oxide layer of 75% Sr and 25% Eu", "family": "dipole layers between amorphous silica and largely crystalline hafnia", "design": {"dopant": "Eu", "codopant": "Sr", "share": 75}, "added_cations_1e14_per_cm2": {"Eu": 1.81, "Sr": 5.44}, "method": "Learned potentials made this structure. NEP89 quenched the two films, and PET-MAD relaxed them, and then, with every mass set to 25 u, melted the middle of the stack at 5000 K, held it at 3200 K for 4.5 ps, cooled it to 1400 K in 9 ps and then to 100 K, and relaxed it. r²SCAN in VASP at 420 eV (PAW, Γ point, dipole correction) then relaxed it for up to 12 steps, towards 0.12 eV/Å. Atoms tagged 0 stayed where the potentials put them, and those tagged 2 moved as one body. A threshold shift is the vacuum step of a blank, which is the same stack with a layer of HfO₂, less this stack's. The learned potential is poor for open 4f shells, so it melted Y in place of Eu, and only the DFT relaxation tells the two apart. There Eu is trivalent, with its 4f electrons held in the core, so their levels are left out of the gap. Our DFT code has no PAW file of Eu, Gd or Yb with 4f in the core, so VASP calculated these cells. The undoped ones are our DFT code's.", "check_against_measurements": "This method missed its check: for six elements, differences between mean shifts were 0.32 V off, where 0.25 was allowed and predicting no change gives 0.44. That supports a large change's direction, and not its size. The other quantities are unchecked. No measured shift was compared for Eu. Measured with Sr alone, in other stacks: the most negative of five caps of unknown dose (Kirsch et al., Applied Physics Letters, 2008), whose shifts were 0.25 to 0.6 V in size (Sivasubramani et al., VLSI Symposium 2007).", "limits": "There is no silicon channel, gate metal or fixed charge, and the layer was put at the interface by hand. The potentials have no explicit long-range electrostatics. PET-MAD's energies favour large dipoles more than r²SCAN's do, so it probably exaggerates differences between layers. The slab's free faces can set its gap. The melt's height is fixed by an assumed volume for each oxide, which the added thickness mostly repeats.", "note": "This is one small glass. Its step scatters from glass to glass by 0.6 to 1.2 V, depending on the layer, so only the mean of many is a prediction. A state's shares are of its weight inside VASP's PAW spheres, and another division would give other shares.", "zero_of_the_shifts": "The blank only adds HfO₂ to HfO₂, which should shift nothing, yet its vacuum step lies 0.26 ± 0.05 V from that of the stack with no layer, for an unknown cause. So the zero of these shifts is unsure by about that much, and those from the blank were mostly more negative than the measured ones.", "threshold_shift_of_all_cells_V": {"mean": -1.008, "standard_error": 0.083, "cells": 128, "mean_from_the_stack_with_no_layer": -0.743}, "r2SCAN": {"vacuum_step_hafnia_less_silica_eV": -0.702, "slab_gap_eV": 4.343, "highest_filled_state_shares": {"Si": 0.0, "O": 0.95, "Hf": 0.05, "Eu": 0.0, "Sr": 0.0}, "lowest_empty_state_shares": {"Si": 0.03, "O": 0.29, "Hf": 0.55, "Eu": 0.06, "Sr": 0.07}, "threshold_shift_V": -1.32, "largest_force_left_eV_per_angstrom": 0.054, "dopants": {"Eu": {"effective_coordination_number": 4.84, "oxygen_bond_angstrom": 2.277, "share_of_its_oxygens_on_Si": 0.5, "share_of_its_oxygens_on_Hf": 0.5}, "Sr": {"effective_coordination_number": 4.62, "oxygen_bond_angstrom": 2.501, "share_of_its_oxygens_on_Si": 0.56, "share_of_its_oxygens_on_Hf": 0.44}}, "Si_O_Si_bridges": 43, "oxygens_on_one_Si": 10, "O_O_bonds": 0}, "structure_from_the_learned_potentials": {"cell_angstrom": [10.5, 10.5, 29.0], "elements": "Si O Si O Si O Si Si O O O Si O Si O O O Si O O O O Si O Si O O O O Si O O O O O O Si Si Si Si Si O O O O O Si O O O O O O O O O Si O O O Si Si O O O Si O Si O O Si Si O O Hf Hf O O Hf O Hf O O O O Hf Hf O Hf O Hf O O Hf O O O O O Hf O Hf O O O O Hf O O O O Hf O O Hf O O Hf Hf O O Hf O Hf Hf O Hf O O O Hf O O O Hf O O O O O O Hf Hf O Eu Sr O Eu O Sr O O O Sr O O O Sr O Sr Sr", "tags": "01010000111111011111110110011001001011101000011110000010000101001101001012122112212112211222111221112121111122121111221112221212122122122212122211111111111111111", "positions_angstrom": [[3.743, 9.258, 7.182], [3.69, 1.263, 10.513], [0.996, 9.025, 6.34], [2.049, 1.989, 8.41], [5.669, 6.847, 7.348], [3.729, 0.395, 7.395], [1.188, 6.043, 6.021], [9.689, 3.949, 5.789], [8.198, 9.754, 12.513], [2.399, 9.377, 12.499], [8.166, 3.306, 15.22], [7.218, 1.043, 10.052], [1.378, 7.994, 10.478], [1.269, 3.747, 10.624], [6.398, 7.084, 8.773], [4.17, 3.177, 12.386], [0.492, 2.342, 10.35], [5.385, 2.031, 12.269], [0.318, 4.822, 9.901], [1.273, 10.468, 9.78], [6.41, 2.794, 13.319], [8.706, 1.06, 10.754], [3.985, 4.706, 6.142], [8.875, 1.731, 13.345], [0.697, 1.333, 9.081], [5.349, 4.508, 5.216], [6.988, 3.467, 7.05], [6.252, 2.071, 10.861], [1.542, 10.318, 14.84], [10.188, 5.199, 8.455], [9.614, 4.097, 7.417], [0.148, 0.101, 12.503], [8.946, 6.193, 8.739], [3.477, 3.138, 6.38], [3.367, 7.087, 11.799], [4.702, 2.614, 8.462], [2.686, 3.104, 13.131], [7.333, 8.889, 11.39], [3.36, 2.336, 9.425], [4.295, 1.884, 7.078], [7.575, 2.213, 14.236], [2.595, 9.152, 6.032], [4.532, 5.652, 7.392], [8.241, 4.316, 5.084], [0.747, 9.041, 7.951], [2.807, 3.8, 9.988], [1.943, 7.772, 12.069], [8.194, 7.845, 10.551], [0.871, 7.264, 13.113], [8.18, 1.117, 6.046], [0.695, 7.567, 5.674], [9.844, 1.242, 8.055], [0.072, 10.287, 5.852], [0.232, 5.026, 5.203], [2.2, 1.561, 13.07], [2.716, 5.594, 5.617], [6.854, 4.629, 5.898], [5.634, 1.477, 6.265], [7.288, 1.22, 8.456], [5.161, 0.545, 12.823], [9.772, 1.103, 6.404], [9.158, 0.568, 12.242], [5.046, 8.304, 6.845], [3.22, 8.6, 8.575], [7.072, 5.39, 10.616], [7.677, 6.514, 9.711], [6.85, 6.189, 6.408], [1.648, 8.969, 9.255], [0.929, 5.877, 7.632], [10.278, 2.436, 5.605], [1.594, 0.07, 13.266], [7.044, 1.832, 6.96], [6.122, 8.306, 12.254], [3.021, 3.063, 21.903], [8.238, 10.498, 16.543], [1.772, 6.555, 23.49], [5.876, 4.809, 23.914], [9.515, 4.733, 20.292], [2.864, 10.062, 19.759], [0.626, 4.806, 23.916], [1.773, 3.057, 23.49], [9.38, 1.304, 20.173], [8.27, 3.056, 21.904], [1.71, 1.415, 19.93], [6.764, 2.68, 17.855], [9.684, 8.305, 22.386], [7.022, 3.058, 23.49], [4.006, 10.26, 18.077], [0.174, 1.338, 18.524], [0.628, 8.306, 23.91], [4.435, 8.309, 22.385], [5.55, 10.059, 22.1], [4.605, 8.876, 15.463], [2.827, 3.173, 19.66], [6.815, 1.247, 20.038], [0.628, 1.308, 23.913], [8.27, 6.56, 21.903], [6.772, 10.327, 17.914], [1.236, 3.032, 17.955], [0.019, 4.697, 18.452], [3.069, 4.811, 23.862], [8.226, 6.562, 19.86], [0.298, 6.554, 22.1], [2.64, 3.683, 14.613], [4.196, 8.382, 20.277], [3.77, 6.697, 17.83], [5.342, 1.298, 18.544], [9.432, 8.379, 20.32], [0.3, 3.058, 22.099], [3.019, 10.057, 21.902], [9.648, 6.637, 18.442], [9.685, 4.805, 22.387], [9.9, 1.106, 16.562], [4.204, 1.269, 20.247], [7.892, 9.915, 19.809], [7.972, 8.825, 15.571], [8.32, 1.311, 23.861], [1.771, 10.056, 23.487], [0.229, 8.392, 18.518], [1.375, 10.16, 18.183], [7.017, 8.103, 19.5], [9.685, 1.308, 22.386], [5.877, 1.307, 23.915], [7.021, 6.558, 23.489], [7.926, 2.961, 19.797], [3.07, 8.308, 23.86], [3.241, 6.599, 19.709], [3.069, 1.309, 23.855], [7.349, 4.929, 19.031], [8.316, 4.809, 23.858], [4.435, 4.809, 22.386], [9.256, 3.056, 18.328], [8.32, 8.308, 23.862], [8.269, 10.059, 21.904], [7.707, 4.278, 16.947], [5.549, 3.058, 22.101], [3.02, 6.558, 21.903], [5.878, 8.31, 23.912], [4.154, 4.791, 20.276], [0.296, 10.056, 22.1], [1.787, 5.064, 19.358], [4.437, 1.308, 22.384], [7.023, 10.058, 23.491], [5.549, 6.56, 22.098], [6.097, 9.509, 14.147], [4.297, 9.506, 10.983], [9.272, 9.889, 18.304], [2.666, 9.301, 16.361], [1.766, 8.143, 19.715], [4.761, 5.37, 10.983], [0.963, 7.908, 16.737], [1.57, 3.932, 12.208], [4.031, 2.826, 18.123], [5.812, 7.853, 17.344], [6.694, 10.004, 10.334], [7.079, 0.904, 15.08], [6.365, 5.504, 16.372], [0.282, 2.897, 15.309], [9.746, 4.923, 16.544], [4.061, 4.663, 16.477], [10.0, 7.193, 15.028]]}, "structure_after_r2SCAN": {"cell_angstrom": [10.5, 10.5, 29.0], "elements": "Si O Si O Si O Si Si O O O Si O Si O O O Si O O O O Si O Si O O O O Si O O O O O O Si Si Si Si Si O O O O O Si O O O O O O O O O Si O O O Si Si O O O Si O Si O O Si Si O O Hf Hf O O Hf O Hf O O O O Hf Hf O Hf O Hf O O Hf O O O O O Hf O Hf O O O O Hf O O O O Hf O O Hf O O Hf Hf O O Hf O Hf Hf O Hf O O O Hf O O O Hf O O O O O O Hf Hf O Eu Sr O Eu O Sr O O O Sr O O O Sr O Sr Sr", "tags": "01010000111111011111110110011001001011101000011110000010000101001101001012122112212112211222111221112121111122121111221112221212122122122212122211111111111111111", "positions_angstrom": [[3.743, 9.258, 7.182], [3.7, 1.27, 10.523], [0.996, 9.025, 6.34], [2.054, 1.988, 8.413], [5.669, 6.847, 7.348], [3.729, 0.395, 7.395], [1.188, 6.043, 6.021], [9.689, 3.949, 5.789], [8.175, 9.751, 12.477], [2.359, 9.365, 12.466], [8.113, 3.309, 15.216], [7.198, 1.047, 10.048], [1.39, 7.971, 10.465], [1.258, 3.74, 10.633], [6.398, 7.084, 8.773], [4.125, 3.136, 12.396], [0.488, 2.335, 10.343], [5.333, 1.986, 12.254], [0.315, 4.813, 9.898], [1.277, 10.46, 9.773], [6.351, 2.744, 13.322], [8.687, 1.072, 10.738], [3.985, 4.706, 6.142], [8.83, 1.721, 13.333], [0.701, 1.327, 9.081], [5.349, 4.508, 5.216], [6.988, 3.467, 7.05], [6.228, 2.063, 10.861], [1.448, 10.226, 14.804], [10.188, 5.199, 8.455], [9.614, 4.097, 7.417], [0.123, 0.112, 12.444], [8.946, 6.193, 8.739], [3.477, 3.138, 6.38], [3.362, 7.078, 11.823], [4.702, 2.614, 8.462], [2.648, 3.07, 13.146], [7.329, 8.882, 11.348], [3.362, 2.344, 9.435], [4.295, 1.884, 7.078], [7.536, 2.198, 14.24], [2.595, 9.152, 6.032], [4.532, 5.652, 7.392], [8.241, 4.316, 5.084], [0.747, 9.041, 7.951], [2.802, 3.799, 10.008], [1.928, 7.752, 12.066], [8.215, 7.857, 10.516], [0.848, 7.238, 13.094], [8.18, 1.117, 6.046], [0.695, 7.567, 5.674], [9.844, 1.242, 8.055], [0.072, 10.287, 5.852], [0.232, 5.026, 5.203], [2.178, 1.525, 13.102], [2.716, 5.594, 5.617], [6.854, 4.629, 5.898], [5.634, 1.477, 6.265], [7.288, 1.22, 8.456], [5.133, 0.493, 12.799], [9.772, 1.103, 6.404], [9.13, 0.573, 12.223], [5.046, 8.304, 6.845], [3.22, 8.6, 8.575], [7.095, 5.398, 10.63], [7.681, 6.518, 9.706], [6.85, 6.189, 6.408], [1.648, 8.96, 9.254], [0.929, 5.877, 7.632], [10.278, 2.436, 5.605], [1.542, 0.039, 13.248], [7.044, 1.832, 6.96], [6.124, 8.242, 12.181], [3.006, 3.078, 21.866], [8.262, 10.489, 16.536], [1.757, 6.57, 23.452], [5.86, 4.825, 23.876], [9.512, 4.747, 20.274], [2.873, 10.071, 19.735], [0.61, 4.821, 23.878], [1.757, 3.072, 23.452], [9.366, 1.314, 20.136], [8.255, 3.072, 21.866], [1.707, 1.442, 19.889], [6.754, 2.718, 17.88], [9.669, 8.32, 22.348], [7.007, 3.073, 23.453], [4.026, 10.272, 18.07], [0.182, 1.365, 18.499], [0.613, 8.321, 23.872], [4.419, 8.324, 22.348], [5.534, 10.074, 22.062], [4.603, 8.772, 15.458], [2.822, 3.192, 19.633], [6.813, 1.268, 20.029], [0.612, 1.323, 23.875], [8.254, 6.576, 21.866], [6.792, 10.368, 17.893], [1.229, 3.057, 17.928], [0.003, 4.715, 18.451], [3.053, 4.826, 23.824], [8.244, 6.592, 19.842], [0.283, 6.569, 22.062], [2.609, 3.668, 14.621], [4.189, 8.386, 20.243], [3.716, 6.73, 17.81], [5.345, 1.316, 18.541], [9.438, 8.407, 20.295], [0.285, 3.073, 22.062], [3.004, 10.072, 21.864], [9.687, 6.647, 18.466], [9.67, 4.821, 22.349], [9.896, 1.125, 16.539], [4.199, 1.28, 20.225], [7.901, 9.957, 19.787], [7.999, 8.816, 15.572], [8.304, 1.326, 23.824], [1.756, 10.071, 23.449], [0.217, 8.416, 18.521], [1.367, 10.166, 18.2], [7.054, 8.137, 19.479], [9.67, 1.323, 22.348], [5.862, 1.323, 23.878], [7.006, 6.574, 23.451], [7.93, 2.967, 19.77], [3.054, 8.323, 23.823], [3.212, 6.609, 19.695], [3.054, 1.324, 23.817], [7.39, 4.975, 18.984], [8.301, 4.824, 23.821], [4.419, 4.824, 22.349], [9.26, 3.07, 18.307], [8.305, 8.323, 23.824], [8.254, 10.074, 21.867], [7.684, 4.303, 16.94], [5.533, 3.073, 22.064], [3.004, 6.573, 21.866], [5.862, 8.326, 23.875], [4.138, 4.804, 20.245], [0.281, 10.072, 22.062], [1.78, 5.076, 19.336], [4.422, 1.323, 22.346], [7.008, 10.073, 23.453], [5.533, 6.575, 22.061], [6.115, 9.427, 14.147], [4.275, 9.476, 10.981], [9.276, 9.907, 18.281], [2.644, 9.238, 16.354], [1.771, 8.154, 19.683], [4.806, 5.356, 11.122], [0.887, 7.893, 16.738], [1.529, 3.895, 12.224], [4.024, 2.827, 18.109], [5.79, 7.864, 17.391], [6.678, 10.003, 10.309], [7.07, 0.885, 15.093], [6.346, 5.513, 16.343], [0.219, 2.973, 15.318], [9.699, 4.952, 16.551], [4.025, 4.688, 16.466], [9.934, 7.172, 15.003]]}, "run_times": ["melt and quench of 2 cells with the learned potential PET-MAD, 64 runs (161 atoms): 1,931 to 5,747 s each on 4 vCPUs (AMD EPYC, Intel Xeon).", "r²SCAN relaxation in VASP, 128 runs (161 atoms): 1,063 to 5,224 s each on 16 vCPUs (AMD EPYC, Intel Xeon).", "HSE06 single point in VASP, 4 runs (161 atoms): 1,303 to 2,457 s each on 16 vCPUs (AMD EPYC, Intel Xeon)."]}